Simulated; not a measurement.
{"material": "amorphous Al₀.₈Nd₀.₂O₁.₅ on GaN", "family": "amorphous insulators on GaN and silicon carbide", "design": {"channel": "GaN", "host": "Al", "guest": "Nd", "share": 0.2, "nitrogen": 0}, "what": "one periodic stack of amorphous Al₀.₈Nd₀.₂O₁.₅ and GaN(0001), with two interfaces", "formula": "Al40Ga120Nd10H18N120O84", "method": "Quenched from the melt with the learned potential PET-MAD, and partly relaxed in r²SCAN (our DFT code) with the channel's inner planes held. The barriers use this stack's line-up, HSE06 edges for the channel, and dielectric-dependent PBE0 edges for the vibrating glass. The channel is two mirrored halves, whose backs are capped with hydrogen and face each other across a gap.", "check_against_measurements": {"summary": "Barriers for holes were compared with 18 photoemission values from three groups, mostly of simple oxides on GaN. A change of insulator within one group's values was 0.63 eV off, against 1.03 eV for predicting no change, but among the metal oxides alone it was hardly better than predicting no change. Barriers for electrons failed the same check (1.6 eV off, no better than no change), and oxynitrides, the interface's own dipole and the other properties are unchecked.", "properties": {"barrier for holes": {"bar": "missed, with an error in a change of 0.63 eV, where 0.5 was allowed and predicting no change gives 1.03", "least_change_taken_as_resolved": "0.65 eV"}}, "failed": {"barrier for electrons": "an error in a change of 1.63 eV, against a bar of 0.50 and 1.60 for predicting no change"}}, "known_limit": "Against 12 measured cases on GaN and SiC, ten of this method's conduction edges were within about 0.8 eV, as often high as low. MgO's was about 3 eV too low, and that of an oxide of Al and Ti 1.5 eV too high. So a change in the barrier for electrons between insulators was no better than predicting none. Where our DFT code holds a lanthanide's 4f shell in the core, it uses pslibrary's PAW files with an added f projector. That projector was set by agreement with VASP, so a repeat in VASP isn't wholly independent.", "caveats": ["The learned potential treated Nd as La. DFT has Nd with its 4f shell in the core, so the edges leave out any 4f levels.", "By our own rule, a cell is partly crystallised if its cations' strongest Bragg peak is over half a perfect crystal's. Glassy ones have 0.15 to 0.4 of it, and some lie between.", "The hybrid's gaps of these glasses can miss those of real films by about 2 eV either way. Silica's is 9.9 eV against a measured 8.9 (Afanas'ev and Stesmans, 2000), and MgO's barriers on GaN are 2.3 eV for holes and 0.1 for electrons, against a measured 1.2 and 2.8 (Supardan and colleagues, 2019)."], "against_photoemission": "This very pair wasn't compared. In the check's Al₂O₃ on GaN, the insulator's conduction edge over the channel's valence edge is 0.13 eV above the median of 3 series of measurements (whose values span 0.8 eV), and the barrier for holes is within 0.1 eV of the median of 2 series of measurements (whose values span 0.8 eV). This design may miss by another amount.", "quench_ps": 14.1, "partly_crystallised": false, "strongest_bragg_peak_of_the_cations": 0.214, "barriers_ev": {"electrons": 1.586, "holes": 1.985}, "r2scan_gap_at_one_k_point_ev": 2.147, "largest_force_left_ev_angstrom": 0.085, "structure_from_learned_potential": {"lattice_angstrom": [[9.567, 5.524, 0.0], [-9.567, 5.524, 0.0], [0.0, 0.0, 47.323]], "sites_fractional": [["Ga", 0.9905, 0.4931, 0.5939], ["Ga", 0.1661, 0.8342, 0.5918], ["Ga", 0.9986, 0.999, 0.5905], ["Ga", 0.1658, 0.3344, 0.5919], ["Ga", 0.324, 0.6598, 0.5931], ["Ga", 0.3334, 0.1672, 0.5922], ["Ga", 0.4932, 0.5002, 0.5951], ["Ga", 0.666, 0.8284, 0.593], ["Ga", 0.4999, 0.9927, 0.5908], ["Ga", 0.6578, 0.3301, 0.5931], ["Ga", 0.8306, 0.6657, 0.5934], ["Ga", 0.8285, 0.163, 0.5935], ["N", 0.1567, 0.6617, 0.5794], ["N", 0.3359, 0.0015, 0.5791], ["N", 0.1665, 0.1664, 0.5789], ["N", 0.3292, 0.4977, 0.5781], ["N", 0.4969, 0.8243, 0.5789], ["N", 0.4967, 0.3349, 0.5797], ["N", 0.663, 0.6627, 0.5798], ["N", 0.8305, 0.9995, 0.579], ["N", 0.6638, 0.1653, 0.5793], ["N", 0.8257, 0.4965, 0.5798], ["N", 0.999, 0.8324, 0.5786], ["N", 0.9951, 0.329, 0.5802], ["Ga", 0.1653, 0.6655, 0.5383], ["Ga", 0.3336, 0.0004, 0.5378], ["Ga", 0.1671, 0.1671, 0.5377], ["Ga", 0.3336, 0.5001, 0.5379], ["Ga", 0.4995, 0.8311, 0.5379], ["Ga", 0.4999, 0.3344, 0.5384], ["Ga", 0.6659, 0.6657, 0.5386], ["Ga", 0.8325, 0.0001, 0.5378], ["Ga", 0.6667, 0.1671, 0.538], ["Ga", 0.8325, 0.4999, 0.5385], ["Ga", 0.9998, 0.8327, 0.5377], ["Ga", 0.9995, 0.333, 0.5384], ["N", 0.0, 0.5, 0.5245], ["N", 0.1667, 0.8333, 0.5245], ["N", 0.0, 0.0, 0.5245], ["N", 0.1667, 0.3333, 0.5245], ["N", 0.3333, 0.6667, 0.5245], ["N", 0.3333, 0.1667, 0.5245], ["N", 0.5, 0.5, 0.5245], ["N", 0.6667, 0.8333, 0.5245], ["N", 0.5, 0.0, 0.5245], ["N", 0.6667, 0.3333, 0.5245], ["N", 0.8333, 0.6667, 0.5245], ["N", 0.8333, 0.1667, 0.5245], ["Ga", 0.0, 0.5, 0.4831], ["Ga", 0.1667, 0.8333, 0.4831], ["Ga", 0.0, 0.0, 0.4831], ["Ga", 0.1667, 0.3333, 0.4831], ["Ga", 0.3333, 0.6667, 0.4831], ["Ga", 0.3333, 0.1667, 0.4831], ["Ga", 0.5, 0.5, 0.4831], ["Ga", 0.6667, 0.8333, 0.4831], ["Ga", 0.5, 0.0, 0.4831], ["Ga", 0.6667, 0.3333, 0.4831], ["Ga", 0.8333, 0.6667, 0.4831], ["Ga", 0.8333, 0.1667, 0.4831], ["N", 0.1667, 0.6667, 0.4696], ["N", 0.3333, 1.0, 0.4696], ["N", 0.1667, 0.1667, 0.4696], ["N", 0.3333, 0.5, 0.4696], ["N", 0.5, 0.8333, 0.4696], ["N", 0.5, 0.3333, 0.4696], ["N", 0.6667, 0.6667, 0.4696], ["N", 0.8333, 1.0, 0.4696], ["N", 0.6667, 0.1667, 0.4696], ["N", 0.8333, 0.5, 0.4696], ["N", 0.0, 0.8333, 0.4696], ["N", 1.0, 0.3333, 0.4696], ["Ga", 0.1667, 0.6667, 0.4283], ["Ga", 0.3333, 1.0, 0.4283], ["Ga", 0.1667, 0.1667, 0.4283], ["Ga", 0.3333, 0.5, 0.4283], ["Ga", 0.5, 0.8333, 0.4283], ["Ga", 0.5, 0.3333, 0.4283], ["Ga", 0.6667, 0.6667, 0.4283], ["Ga", 0.8333, 1.0, 0.4283], ["Ga", 0.6667, 0.1667, 0.4283], ["Ga", 0.8333, 0.5, 0.4283], ["Ga", 0.0, 0.8333, 0.4283], ["Ga", 1.0, 0.3333, 0.4283], ["N", 0.0, 0.5, 0.4147], ["N", 0.1667, 0.8333, 0.4147], ["N", 0.0, 0.0, 0.4147], ["N", 0.1667, 0.3333, 0.4147], ["N", 0.3333, 0.6667, 0.4147], ["N", 0.3333, 0.1667, 0.4147], ["N", 0.5, 0.5, 0.4147], ["N", 0.6667, 0.8333, 0.4147], ["N", 0.5, 0.0, 0.4147], ["N", 0.6667, 0.3333, 0.4147], ["N", 0.8333, 0.6667, 0.4147], ["N", 0.8333, 0.1667, 0.4147], ["Ga", 0.0, 0.5, 0.3734], ["Ga", 0.1667, 0.8333, 0.3734], ["Ga", 0.0, 0.0, 0.3734], ["Ga", 0.1667, 0.3333, 0.3734], ["Ga", 0.3333, 0.6667, 0.3734], ["Ga", 0.3333, 0.1667, 0.3734], ["Ga", 0.5, 0.5, 0.3734], ["Ga", 0.6667, 0.8333, 0.3734], ["Ga", 0.5, 0.0, 0.3734], ["Ga", 0.6667, 0.3333, 0.3734], ["Ga", 0.8333, 0.6667, 0.3734], ["Ga", 0.8333, 0.1667, 0.3734], ["N", 0.1667, 0.6667, 0.3598], ["N", 0.3333, 1.0, 0.3598], ["N", 0.1667, 0.1667, 0.3598], ["N", 0.3333, 0.5, 0.3598], ["N", 0.5, 0.8333, 0.3598], ["N", 0.5, 0.3333, 0.3598], ["N", 0.6667, 0.6667, 0.3598], ["N", 0.8333, 1.0, 0.3598], ["N", 0.6667, 0.1667, 0.3598], ["N", 0.8333, 0.5, 0.3598], ["N", 0.0, 0.8333, 0.3598], ["N", 1.0, 0.3333, 0.3598], ["H", 0.3333, 1.0, 0.3383], ["H", 0.1667, 0.1667, 0.3383], ["H", 0.3333, 0.5, 0.3383], ["H", 0.5, 0.8333, 0.3383], ["H", 0.6667, 0.6667, 0.3383], ["H", 0.6667, 0.1667, 0.3383], ["H", 0.8333, 0.5, 0.3383], ["H", 0.0, 0.8333, 0.3383], ["H", 1.0, 0.3333, 0.3383], ["Ga", 0.9975, 0.515, 0.0026], ["Ga", 0.1744, 0.8363, 0.9987], ["Ga", 0.0042, 0.0, 0.9979], ["Ga", 0.1692, 0.3409, 0.0036], ["Ga", 0.3393, 0.6725, 0.004], ["Ga", 0.3346, 0.1699, 0.0009], ["Ga", 0.5072, 0.5035, 0.9969], ["Ga", 0.678, 0.8367, 0.9969], ["Ga", 0.5088, 0.0051, 0.0013], ["Ga", 0.6681, 0.3339, 0.9991], ["Ga", 0.8519, 0.6613, 1.0], ["Ga", 0.8429, 0.1722, 0.0031], ["N", 0.1727, 0.6714, 0.015], ["N", 0.3426, 0.0068, 0.0142], ["N", 0.1653, 0.1695, 0.0135], ["N", 0.3429, 0.5052, 0.0139], ["N", 0.5116, 0.8384, 0.0134], ["N", 0.502, 0.3378, 0.0127], ["N", 0.6788, 0.6688, 0.0099], ["N", 0.8401, 0.001, 0.0135], ["N", 0.6727, 0.1692, 0.0136], ["N", 0.8243, 0.4913, 0.0171], ["N", 0.0083, 0.8376, 0.0129], ["N", 0.0028, 0.3452, 0.0145], ["Ga", 0.1671, 0.6678, 0.0557], ["Ga", 0.3343, 0.0006, 0.0549], ["Ga", 0.1659, 0.1656, 0.0549], ["Ga", 0.3358, 0.5006, 0.0553], ["Ga", 0.503, 0.8352, 0.055], ["Ga", 0.5008, 0.3346, 0.0541], ["Ga", 0.6684, 0.6667, 0.0532], ["Ga", 0.8343, 0.9988, 0.0546], ["Ga", 0.6671, 0.1678, 0.055], ["Ga", 0.8315, 0.4987, 0.0565], ["Ga", 0.0014, 0.8342, 0.0543], ["Ga", 1.0, 0.3353, 0.0557], ["N", 0.0, 0.5, 0.0684], ["N", 0.1667, 0.8333, 0.0684], ["N", 0.0, 0.0, 0.0684], ["N", 0.1667, 0.3333, 0.0684], ["N", 0.3333, 0.6667, 0.0684], ["N", 0.3333, 0.1667, 0.0684], ["N", 0.5, 0.5, 0.0684], ["N", 0.6667, 0.8333, 0.0684], ["N", 0.5, 0.0, 0.0684], ["N", 0.6667, 0.3333, 0.0684], ["N", 0.8333, 0.6667, 0.0684], ["N", 0.8333, 0.1667, 0.0684], ["Ga", 0.0, 0.5, 0.1098], ["Ga", 0.1667, 0.8333, 0.1098], ["Ga", 0.0, 0.0, 0.1098], ["Ga", 0.1667, 0.3333, 0.1098], ["Ga", 0.3333, 0.6667, 0.1098], ["Ga", 0.3333, 0.1667, 0.1098], ["Ga", 0.5, 0.5, 0.1098], ["Ga", 0.6667, 0.8333, 0.1098], ["Ga", 0.5, 0.0, 0.1098], ["Ga", 0.6667, 0.3333, 0.1098], ["Ga", 0.8333, 0.6667, 0.1098], ["Ga", 0.8333, 0.1667, 0.1098], ["N", 0.1667, 0.6667, 0.1233], ["N", 0.3333, 1.0, 0.1233], ["N", 0.1667, 0.1667, 0.1233], ["N", 0.3333, 0.5, 0.1233], ["N", 0.5, 0.8333, 0.1233], ["N", 0.5, 0.3333, 0.1233], ["N", 0.6667, 0.6667, 0.1233], ["N", 0.8333, 1.0, 0.1233], ["N", 0.6667, 0.1667, 0.1233], ["N", 0.8333, 0.5, 0.1233], ["N", 0.0, 0.8333, 0.1233], ["N", 1.0, 0.3333, 0.1233], ["Ga", 0.1667, 0.6667, 0.1646], ["Ga", 0.3333, 1.0, 0.1646], ["Ga", 0.1667, 0.1667, 0.1646], ["Ga", 0.3333, 0.5, 0.1646], ["Ga", 0.5, 0.8333, 0.1646], ["Ga", 0.5, 0.3333, 0.1646], ["Ga", 0.6667, 0.6667, 0.1646], ["Ga", 0.8333, 1.0, 0.1646], ["Ga", 0.6667, 0.1667, 0.1646], ["Ga", 0.8333, 0.5, 0.1646], ["Ga", 0.0, 0.8333, 0.1646], ["Ga", 1.0, 0.3333, 0.1646], ["N", 0.0, 0.5, 0.1782], ["N", 0.1667, 0.8333, 0.1782], ["N", 0.0, 0.0, 0.1782], ["N", 0.1667, 0.3333, 0.1782], ["N", 0.3333, 0.6667, 0.1782], ["N", 0.3333, 0.1667, 0.1782], ["N", 0.5, 0.5, 0.1782], ["N", 0.6667, 0.8333, 0.1782], ["N", 0.5, 0.0, 0.1782], ["N", 0.6667, 0.3333, 0.1782], ["N", 0.8333, 0.6667, 0.1782], ["N", 0.8333, 0.1667, 0.1782], ["Ga", 0.0, 0.5, 0.2195], ["Ga", 0.1667, 0.8333, 0.2195], ["Ga", 0.0, 0.0, 0.2195], ["Ga", 0.1667, 0.3333, 0.2195], ["Ga", 0.3333, 0.6667, 0.2195], ["Ga", 0.3333, 0.1667, 0.2195], ["Ga", 0.5, 0.5, 0.2195], ["Ga", 0.6667, 0.8333, 0.2195], ["Ga", 0.5, 0.0, 0.2195], ["Ga", 0.6667, 0.3333, 0.2195], ["Ga", 0.8333, 0.6667, 0.2195], ["Ga", 0.8333, 0.1667, 0.2195], ["N", 0.1667, 0.6667, 0.2331], ["N", 0.3333, 1.0, 0.2331], ["N", 0.1667, 0.1667, 0.2331], ["N", 0.3333, 0.5, 0.2331], ["N", 0.5, 0.8333, 0.2331], ["N", 0.5, 0.3333, 0.2331], ["N", 0.6667, 0.6667, 0.2331], ["N", 0.8333, 1.0, 0.2331], ["N", 0.6667, 0.1667, 0.2331], ["N", 0.8333, 0.5, 0.2331], ["N", 0.0, 0.8333, 0.2331], ["N", 1.0, 0.3333, 0.2331], ["H", 0.3333, 1.0, 0.2546], ["H", 0.1667, 0.1667, 0.2546], ["H", 0.3333, 0.5, 0.2546], ["H", 0.5, 0.8333, 0.2546], ["H", 0.6667, 0.6667, 0.2546], ["H", 0.6667, 0.1667, 0.2546], ["H", 0.8333, 0.5, 0.2546], ["H", 0.0, 0.8333, 0.2546], ["H", 1.0, 0.3333, 0.2546], ["Al", 0.7921, 0.2582, 0.7168], ["Al", 0.0191, 0.9866, 0.6902], ["Al", 0.9706, 0.9294, 0.8397], ["O", 0.3139, 0.1201, 0.8025], ["O", 0.1411, 0.155, 0.6794], ["O", 0.2804, 0.6197, 0.63], ["O", 0.0857, 0.6583, 0.7168], ["O", 0.4183, 0.4046, 0.7864], ["O", 0.6101, 0.9584, 0.6832], ["O", 0.3521, 0.6846, 0.9639], ["O", 0.09, 0.2788, 0.8175], ["O", 0.4631, 0.498, 0.6325], ["O", 0.3424, 0.9468, 0.7217], ["Al", 0.197, 0.86, 0.9038], ["Al", 0.2669, 0.7635, 0.7123], ["Al", 0.3727, 0.843, 0.9503], ["Al", 0.5677, 0.5127, 0.921], ["O", 0.0597, 0.0783, 0.8599], ["O", 0.1224, 0.5791, 0.8323], ["O", 0.9514, 0.3545, 0.9218], ["Al", 0.2662, 0.3459, 0.9041], ["O", 0.3981, 0.7333, 0.7243], ["Al", 0.9624, 0.4325, 0.8451], ["Nd", 0.3569, 0.6783, 0.88], ["Al", 0.7178, 0.0286, 0.9468], ["O", 0.6692, 0.3342, 0.9608], ["O", 0.4079, 0.3385, 0.9162], ["O", 0.7797, 0.3162, 0.6831], ["Al", 0.425, 0.6088, 0.7051], ["O", 0.5859, 0.1145, 0.797], ["O", 0.8381, 0.3894, 0.7427], ["O", 0.0206, 0.9913, 0.9586], ["O", 0.2114, 0.7854, 0.8714], ["O", 0.9196, 0.2105, 0.7165], ["Al", 0.8679, 0.8521, 0.6473], ["Al", 0.6618, 0.9808, 0.6465], ["Al", 0.5229, 0.5372, 0.7611], ["O", 0.1746, 0.3242, 0.6315], ["O", 0.5249, 0.5824, 0.8902], ["O", 0.6307, 0.2981, 0.633], ["O", 0.6132, 0.4582, 0.7435], ["Al", 0.4771, 0.2392, 0.6554], ["O", 0.476, 0.5163, 0.9578], ["O", 0.964, 0.619, 0.9736], ["O", 0.6835, 0.6361, 0.7858], ["O", 0.7857, 0.1522, 0.6335], ["Al", 0.789, 0.3077, 0.6473], ["O", 0.1628, 0.3843, 0.9655], ["O", 0.7118, 0.8634, 0.6318], ["O", 0.2872, 0.4962, 0.6826], ["O", 0.9976, 0.8402, 0.6727], ["Al", 0.4288, 0.0588, 0.8165], ["Al", 0.1606, 0.7561, 0.837], ["O", 0.0019, 0.9859, 0.802], ["O", 0.3447, 0.8338, 0.9146], ["O", 0.2876, 0.8798, 0.8125], ["O", 0.0106, 0.0136, 0.6298], ["O", 0.806, 0.8483, 0.8555], ["O", 0.2458, 0.8716, 0.9635], ["O", 0.2796, 0.7863, 0.676], ["O", 0.8719, 0.4764, 0.8694], ["O", 0.5802, 0.4066, 0.8497], ["Al", 0.0025, 0.5436, 0.7454], ["O", 0.8523, 0.6994, 0.6312], ["O", 0.7419, 0.0875, 0.8434], ["O", 0.4703, 0.6594, 0.7754], ["O", 0.4631, 0.5919, 0.8343], ["O", 0.2766, 0.3643, 0.8666], ["Nd", 0.8613, 0.8598, 0.9169], ["Al", 0.3223, 0.5233, 0.951], ["Al", 0.2357, 0.0108, 0.7358], ["Nd", 0.9008, 0.8085, 0.7573], ["O", 0.4047, 0.4728, 0.7301], ["O", 0.3233, 0.1752, 0.9627], ["Al", 0.4753, 0.4769, 0.8589], ["Nd", 0.0349, 0.6639, 0.6612], ["Nd", 0.2377, 0.4952, 0.7931], ["O", 0.0523, 0.8299, 0.8299], ["O", 0.7366, 0.8802, 0.7368], ["O", 0.7376, 0.6482, 0.9326], ["Al", 0.6894, 0.3829, 0.8726], ["O", 0.7883, 0.0694, 0.912], ["O", 0.3527, 0.1965, 0.7416], ["O", 0.9884, 0.3069, 0.8668], ["O", 0.1216, 0.4893, 0.7558], ["O", 0.3251, 0.1768, 0.6324], ["O", 0.5437, 0.9989, 0.9585], ["Al", 0.6949, 0.8669, 0.6999], ["O", 0.6867, 0.2161, 0.8858], ["O", 0.8672, 0.1686, 0.9641], ["Al", 0.7587, 0.1685, 0.8101], ["Nd", 0.7278, 0.4295, 0.7817], ["O", 0.1479, 0.2247, 0.7675], ["Al", 0.4745, 0.3556, 0.7205], ["Al", 0.5749, 0.6804, 0.8059], ["O", 0.8378, 0.1128, 0.7855], ["Al", 0.508, 0.0312, 0.7001], ["O", 0.0718, 0.986, 0.7243], ["Al", 0.8572, 0.2366, 0.8946], ["Al", 0.0206, 0.2736, 0.9428], ["Al", 0.1627, 0.1665, 0.6431], ["Al", 0.0075, 0.1464, 0.7915], ["O", 0.8473, 0.9415, 0.6793], ["O", 0.6246, 0.1162, 0.7276], ["O", 0.4785, 0.3209, 0.6862], ["O", 0.6559, 0.4181, 0.9069], ["O", 0.2456, 0.0329, 0.9134], ["Al", 0.1632, 0.9447, 0.8013], ["O", 0.9337, 0.4542, 0.6317], ["O", 0.8461, 0.3484, 0.8167], ["Nd", 0.4967, 0.1934, 0.9292], ["O", 0.2712, 0.5012, 0.9158], ["Nd", 0.5916, 0.9245, 0.7622], ["Nd", 0.8843, 0.5399, 0.928], ["Al", 0.3509, 0.9084, 0.6493], ["Al", 0.1787, 0.0945, 0.9401], ["Al", 0.3133, 0.4953, 0.6455], ["O", 0.7059, 0.8733, 0.9581], ["O", 0.0163, 0.7706, 0.9117], ["O", 0.1974, 0.8501, 0.6299], ["Al", 0.103, 0.2471, 0.8529], ["O", 0.6407, 0.8572, 0.8109], ["O", 0.9345, 0.6242, 0.769], ["Al", 0.6926, 0.9058, 0.8457], ["O", 0.118, 0.2083, 0.9225], ["O", 0.4419, 0.0712, 0.6694], ["O", 0.4674, 0.0831, 0.8517], ["O", 0.1511, 0.9111, 0.7659], ["O", 0.5931, 0.6925, 0.6933], ["Nd", 0.1369, 0.3066, 0.7172], ["Al", 0.3092, 0.2352, 0.7762], ["O", 0.5606, 0.885, 0.8703], ["O", 0.5028, 0.9493, 0.6293], ["Al", 0.5957, 0.0595, 0.8654]]}, "structure_after_r2scan": {"lattice_angstrom": [[9.567, 5.524, 0.0], [-9.567, 5.524, 0.0], [0.0, 0.0, 47.323]], "sites_fractional": [["Ga", 0.9891, 0.4917, 0.5949], ["Ga", 0.1652, 0.833, 0.5917], ["Ga", 0.9978, 0.9986, 0.5907], ["Ga", 0.1649, 0.3329, 0.5923], ["Ga", 0.3228, 0.6582, 0.5932], ["Ga", 0.3318, 0.1662, 0.5928], ["Ga", 0.492, 0.4993, 0.5953], ["Ga", 0.6649, 0.8276, 0.5928], ["Ga", 0.4991, 0.9918, 0.5909], ["Ga", 0.6561, 0.3285, 0.5934], ["Ga", 0.83, 0.6648, 0.5934], ["Ga", 0.8271, 0.1615, 0.5936], ["N", 0.1552, 0.66, 0.5796], ["N", 0.3353, 0.001, 0.5794], ["N", 0.1658, 0.1656, 0.579], ["N", 0.3278, 0.4961, 0.5781], ["N", 0.4958, 0.8234, 0.5789], ["N", 0.4952, 0.3335, 0.58], ["N", 0.6623, 0.6618, 0.5799], ["N", 0.8298, 0.999, 0.579], ["N", 0.6629, 0.1644, 0.5794], ["N", 0.825, 0.4948, 0.5802], ["N", 0.9985, 0.8323, 0.5786], ["N", 0.9942, 0.3283, 0.5807], ["Ga", 0.1649, 0.6651, 0.5385], ["Ga", 0.3337, 0.0006, 0.538], ["Ga", 0.1671, 0.1671, 0.5379], ["Ga", 0.3334, 0.4999, 0.538], ["Ga", 0.4994, 0.8309, 0.538], ["Ga", 0.4997, 0.3343, 0.5386], ["Ga", 0.6657, 0.6655, 0.5386], ["Ga", 0.8325, 0.0002, 0.5379], ["Ga", 0.6666, 0.167, 0.5381], ["Ga", 0.8325, 0.4997, 0.5387], ["Ga", 0.9997, 0.8327, 0.5378], ["Ga", 0.9994, 0.3331, 0.5387], ["N", 0.0, 0.5, 0.5245], ["N", 0.1667, 0.8333, 0.5245], ["N", 0.0, 0.0, 0.5245], ["N", 0.1667, 0.3333, 0.5245], ["N", 0.3333, 0.6667, 0.5245], ["N", 0.3333, 0.1667, 0.5245], ["N", 0.5, 0.5, 0.5245], ["N", 0.6667, 0.8333, 0.5245], ["N", 0.5, 0.0, 0.5245], ["N", 0.6667, 0.3333, 0.5245], ["N", 0.8333, 0.6667, 0.5245], ["N", 0.8333, 0.1667, 0.5245], ["Ga", 0.0, 0.5, 0.4831], ["Ga", 0.1667, 0.8333, 0.4831], ["Ga", 0.0, 0.0, 0.4831], ["Ga", 0.1667, 0.3333, 0.4831], ["Ga", 0.3333, 0.6667, 0.4831], ["Ga", 0.3333, 0.1667, 0.4831], ["Ga", 0.5, 0.5, 0.4831], ["Ga", 0.6667, 0.8333, 0.4831], ["Ga", 0.5, 0.0, 0.4831], ["Ga", 0.6667, 0.3333, 0.4831], ["Ga", 0.8333, 0.6667, 0.4831], ["Ga", 0.8333, 0.1667, 0.4831], ["N", 0.1667, 0.6667, 0.4696], ["N", 0.3333, 1.0, 0.4696], ["N", 0.1667, 0.1667, 0.4696], ["N", 0.3333, 0.5, 0.4696], ["N", 0.5, 0.8333, 0.4696], ["N", 0.5, 0.3333, 0.4696], ["N", 0.6667, 0.6667, 0.4696], ["N", 0.8333, 1.0, 0.4696], ["N", 0.6667, 0.1667, 0.4696], ["N", 0.8333, 0.5, 0.4696], ["N", 0.0, 0.8333, 0.4696], ["N", 1.0, 0.3333, 0.4696], ["Ga", 0.1667, 0.6667, 0.4283], ["Ga", 0.3333, 1.0, 0.4283], ["Ga", 0.1667, 0.1667, 0.4283], ["Ga", 0.3333, 0.5, 0.4283], ["Ga", 0.5, 0.8333, 0.4283], ["Ga", 0.5, 0.3333, 0.4283], ["Ga", 0.6667, 0.6667, 0.4283], ["Ga", 0.8333, 1.0, 0.4283], ["Ga", 0.6667, 0.1667, 0.4283], ["Ga", 0.8333, 0.5, 0.4283], ["Ga", 0.0, 0.8333, 0.4283], ["Ga", 1.0, 0.3333, 0.4283], ["N", 0.0, 0.5, 0.4147], ["N", 0.1667, 0.8333, 0.4147], ["N", 0.0, 0.0, 0.4147], ["N", 0.1667, 0.3333, 0.4147], ["N", 0.3333, 0.6667, 0.4147], ["N", 0.3333, 0.1667, 0.4147], ["N", 0.5, 0.5, 0.4147], ["N", 0.6667, 0.8333, 0.4147], ["N", 0.5, 0.0, 0.4147], ["N", 0.6667, 0.3333, 0.4147], ["N", 0.8333, 0.6667, 0.4147], ["N", 0.8333, 0.1667, 0.4147], ["Ga", 0.0, 0.5, 0.3734], ["Ga", 0.1667, 0.8333, 0.3734], ["Ga", 0.0, 0.0, 0.3734], ["Ga", 0.1667, 0.3333, 0.3734], ["Ga", 0.3333, 0.6667, 0.3734], ["Ga", 0.3333, 0.1667, 0.3734], ["Ga", 0.5, 0.5, 0.3734], ["Ga", 0.6667, 0.8333, 0.3734], ["Ga", 0.5, 0.0, 0.3734], ["Ga", 0.6667, 0.3333, 0.3734], ["Ga", 0.8333, 0.6667, 0.3734], ["Ga", 0.8333, 0.1667, 0.3734], ["N", 0.1667, 0.6667, 0.3598], ["N", 0.3333, 1.0, 0.3598], ["N", 0.1667, 0.1667, 0.3598], ["N", 0.3333, 0.5, 0.3598], ["N", 0.5, 0.8333, 0.3598], ["N", 0.5, 0.3333, 0.3598], ["N", 0.6667, 0.6667, 0.3598], ["N", 0.8333, 1.0, 0.3598], ["N", 0.6667, 0.1667, 0.3598], ["N", 0.8333, 0.5, 0.3598], ["N", 0.0, 0.8333, 0.3598], ["N", 1.0, 0.3333, 0.3598], ["H", 0.3333, 1.0, 0.3383], ["H", 0.1667, 0.1667, 0.3383], ["H", 0.3333, 0.5, 0.3383], ["H", 0.5, 0.8333, 0.3383], ["H", 0.6667, 0.6667, 0.3383], ["H", 0.6667, 0.1667, 0.3383], ["H", 0.8333, 0.5, 0.3383], ["H", 0.0, 0.8333, 0.3383], ["H", 1.0, 0.3333, 0.3383], ["Ga", 0.9967, 0.5145, 0.0016], ["Ga", 0.1757, 0.8378, 0.9988], ["Ga", 0.0038, 0.9994, 0.9973], ["Ga", 0.168, 0.341, 0.0032], ["Ga", 0.3389, 0.6733, 0.0036], ["Ga", 0.3346, 0.1706, 0.0005], ["Ga", 0.5064, 0.504, 0.9967], ["Ga", 0.6777, 0.8369, 0.9965], ["Ga", 0.5085, 0.0061, 0.0008], ["Ga", 0.6681, 0.335, 0.9988], ["Ga", 0.8515, 0.6603, 0.9991], ["Ga", 0.8426, 0.1721, 0.0028], ["N", 0.1716, 0.6711, 0.0147], ["N", 0.3431, 0.0081, 0.0141], ["N", 0.1648, 0.1696, 0.0131], ["N", 0.342, 0.5056, 0.0137], ["N", 0.5114, 0.8394, 0.0131], ["N", 0.5017, 0.3385, 0.0126], ["N", 0.6787, 0.6692, 0.0096], ["N", 0.8403, 0.0011, 0.0132], ["N", 0.6727, 0.1697, 0.0133], ["N", 0.8251, 0.4923, 0.0169], ["N", 0.0078, 0.8368, 0.0124], ["N", 0.0021, 0.3451, 0.0143], ["Ga", 0.1667, 0.6675, 0.0554], ["Ga", 0.3346, 0.001, 0.0549], ["Ga", 0.1657, 0.1656, 0.0546], ["Ga", 0.3356, 0.5007, 0.0551], ["Ga", 0.503, 0.8354, 0.0548], ["Ga", 0.5008, 0.3347, 0.054], ["Ga", 0.6686, 0.6668, 0.053], ["Ga", 0.8344, 0.9989, 0.0544], ["Ga", 0.667, 0.1678, 0.0548], ["Ga", 0.8315, 0.4988, 0.0563], ["Ga", 0.001, 0.8339, 0.0541], ["Ga", 0.9998, 0.3355, 0.0555], ["N", 0.0, 0.5, 0.0684], ["N", 0.1667, 0.8333, 0.0684], ["N", 0.0, 0.0, 0.0684], ["N", 0.1667, 0.3333, 0.0684], ["N", 0.3333, 0.6667, 0.0684], ["N", 0.3333, 0.1667, 0.0684], ["N", 0.5, 0.5, 0.0684], ["N", 0.6667, 0.8333, 0.0684], ["N", 0.5, 0.0, 0.0684], ["N", 0.6667, 0.3333, 0.0684], ["N", 0.8333, 0.6667, 0.0684], ["N", 0.8333, 0.1667, 0.0684], ["Ga", 0.0, 0.5, 0.1098], ["Ga", 0.1667, 0.8333, 0.1098], ["Ga", 0.0, 0.0, 0.1098], ["Ga", 0.1667, 0.3333, 0.1098], ["Ga", 0.3333, 0.6667, 0.1098], ["Ga", 0.3333, 0.1667, 0.1098], ["Ga", 0.5, 0.5, 0.1098], ["Ga", 0.6667, 0.8333, 0.1098], ["Ga", 0.5, 0.0, 0.1098], ["Ga", 0.6667, 0.3333, 0.1098], ["Ga", 0.8333, 0.6667, 0.1098], ["Ga", 0.8333, 0.1667, 0.1098], ["N", 0.1667, 0.6667, 0.1233], ["N", 0.3333, 1.0, 0.1233], ["N", 0.1667, 0.1667, 0.1233], ["N", 0.3333, 0.5, 0.1233], ["N", 0.5, 0.8333, 0.1233], ["N", 0.5, 0.3333, 0.1233], ["N", 0.6667, 0.6667, 0.1233], ["N", 0.8333, 1.0, 0.1233], ["N", 0.6667, 0.1667, 0.1233], ["N", 0.8333, 0.5, 0.1233], ["N", 0.0, 0.8333, 0.1233], ["N", 1.0, 0.3333, 0.1233], ["Ga", 0.1667, 0.6667, 0.1646], ["Ga", 0.3333, 1.0, 0.1646], ["Ga", 0.1667, 0.1667, 0.1646], ["Ga", 0.3333, 0.5, 0.1646], ["Ga", 0.5, 0.8333, 0.1646], ["Ga", 0.5, 0.3333, 0.1646], ["Ga", 0.6667, 0.6667, 0.1646], ["Ga", 0.8333, 1.0, 0.1646], ["Ga", 0.6667, 0.1667, 0.1646], ["Ga", 0.8333, 0.5, 0.1646], ["Ga", 0.0, 0.8333, 0.1646], ["Ga", 1.0, 0.3333, 0.1646], ["N", 0.0, 0.5, 0.1782], ["N", 0.1667, 0.8333, 0.1782], ["N", 0.0, 0.0, 0.1782], ["N", 0.1667, 0.3333, 0.1782], ["N", 0.3333, 0.6667, 0.1782], ["N", 0.3333, 0.1667, 0.1782], ["N", 0.5, 0.5, 0.1782], ["N", 0.6667, 0.8333, 0.1782], ["N", 0.5, 0.0, 0.1782], ["N", 0.6667, 0.3333, 0.1782], ["N", 0.8333, 0.6667, 0.1782], ["N", 0.8333, 0.1667, 0.1782], ["Ga", 0.0, 0.5, 0.2195], ["Ga", 0.1667, 0.8333, 0.2195], ["Ga", 0.0, 0.0, 0.2195], ["Ga", 0.1667, 0.3333, 0.2195], ["Ga", 0.3333, 0.6667, 0.2195], ["Ga", 0.3333, 0.1667, 0.2195], ["Ga", 0.5, 0.5, 0.2195], ["Ga", 0.6667, 0.8333, 0.2195], ["Ga", 0.5, 0.0, 0.2195], ["Ga", 0.6667, 0.3333, 0.2195], ["Ga", 0.8333, 0.6667, 0.2195], ["Ga", 0.8333, 0.1667, 0.2195], ["N", 0.1667, 0.6667, 0.2331], ["N", 0.3333, 1.0, 0.2331], ["N", 0.1667, 0.1667, 0.2331], ["N", 0.3333, 0.5, 0.2331], ["N", 0.5, 0.8333, 0.2331], ["N", 0.5, 0.3333, 0.2331], ["N", 0.6667, 0.6667, 0.2331], ["N", 0.8333, 1.0, 0.2331], ["N", 0.6667, 0.1667, 0.2331], ["N", 0.8333, 0.5, 0.2331], ["N", 0.0, 0.8333, 0.2331], ["N", 1.0, 0.3333, 0.2331], ["H", 0.3333, 1.0, 0.2546], ["H", 0.1667, 0.1667, 0.2546], ["H", 0.3333, 0.5, 0.2546], ["H", 0.5, 0.8333, 0.2546], ["H", 0.6667, 0.6667, 0.2546], ["H", 0.6667, 0.1667, 0.2546], ["H", 0.8333, 0.5, 0.2546], ["H", 0.0, 0.8333, 0.2546], ["H", 1.0, 0.3333, 0.2546], ["Al", 0.7816, 0.2415, 0.7173], ["Al", 0.0092, 0.9827, 0.6913], ["Al", 0.9654, 0.9263, 0.8404], ["O", 0.305, 0.1148, 0.8022], ["O", 0.1335, 0.1525, 0.681], ["O", 0.2801, 0.6176, 0.63], ["O", 0.0765, 0.6421, 0.7136], ["O", 0.3904, 0.3975, 0.7868], ["O", 0.6033, 0.9492, 0.6832], ["O", 0.352, 0.6857, 0.9637], ["O", 0.0823, 0.2768, 0.8167], ["O", 0.4602, 0.4957, 0.6326], ["O", 0.3285, 0.9363, 0.7215], ["Al", 0.1942, 0.8565, 0.9032], ["Al", 0.2588, 0.7539, 0.7117], ["Al", 0.3713, 0.8431, 0.9496], ["Al", 0.564, 0.5121, 0.9207], ["O", 0.0638, 0.0794, 0.8586], ["O", 0.1122, 0.571, 0.8308], ["O", 0.9453, 0.3548, 0.9213], ["Al", 0.2631, 0.3464, 0.9039], ["O", 0.3945, 0.7312, 0.7242], ["Al", 0.9529, 0.425, 0.8443], ["Nd", 0.3532, 0.6756, 0.8799], ["Al", 0.7169, 0.0284, 0.9462], ["O", 0.6665, 0.3356, 0.9605], ["O", 0.4038, 0.3372, 0.9161], ["O", 0.7604, 0.2935, 0.6837], ["Al", 0.4191, 0.6029, 0.7056], ["O", 0.5743, 0.1004, 0.7963], ["O", 0.8299, 0.3782, 0.7422], ["O", 0.0193, 0.9895, 0.9577], ["O", 0.2034, 0.7739, 0.8713], ["O", 0.9112, 0.1979, 0.7165], ["Al", 0.8668, 0.8509, 0.6473], ["Al", 0.661, 0.978, 0.647], ["Al", 0.5093, 0.525, 0.7622], ["O", 0.1732, 0.3214, 0.632], ["O", 0.5188, 0.5816, 0.8903], ["O", 0.6271, 0.2943, 0.6333], ["O", 0.5908, 0.4332, 0.7461], ["Al", 0.4742, 0.2328, 0.6563], ["O", 0.4732, 0.5161, 0.9576], ["O", 0.9579, 0.611, 0.972], ["O", 0.6705, 0.6224, 0.7862], ["O", 0.7837, 0.1501, 0.6336], ["Al", 0.7847, 0.3035, 0.6481], ["O", 0.1596, 0.3855, 0.9651], ["O", 0.7108, 0.8617, 0.6315], ["O", 0.2803, 0.4907, 0.6831], ["O", 0.9974, 0.8434, 0.6724], ["Al", 0.4207, 0.0538, 0.8161], ["Al", 0.1513, 0.7481, 0.8369], ["O", 0.9901, 0.9794, 0.8023], ["O", 0.3409, 0.8294, 0.9141], ["O", 0.2789, 0.8747, 0.8131], ["O", 0.009, 0.0141, 0.63], ["O", 0.8059, 0.8522, 0.8585], ["O", 0.2444, 0.8695, 0.9635], ["O", 0.2765, 0.7805, 0.6756], ["O", 0.8634, 0.4677, 0.8693], ["O", 0.573, 0.4055, 0.8501], ["Al", 0.9945, 0.5342, 0.7432], ["O", 0.8541, 0.6992, 0.6311], ["O", 0.7334, 0.0829, 0.8434], ["O", 0.4618, 0.6555, 0.7761], ["O", 0.4537, 0.5922, 0.8351], ["O", 0.2709, 0.3648, 0.8665], ["Nd", 0.8584, 0.8582, 0.9175], ["Al", 0.32, 0.5239, 0.9508], ["Al", 0.2218, 0.9984, 0.7361], ["Nd", 0.8947, 0.8108, 0.7595], ["O", 0.3965, 0.466, 0.7303], ["O", 0.3224, 0.1727, 0.9623], ["Al", 0.4684, 0.476, 0.859], ["Nd", 0.0356, 0.669, 0.6608], ["Nd", 0.2289, 0.4903, 0.7924], ["O", 0.0427, 0.823, 0.8302], ["O", 0.7321, 0.8703, 0.7373], ["O", 0.7343, 0.6448, 0.9325], ["Al", 0.681, 0.3773, 0.8723], ["O", 0.79, 0.0674, 0.9117], ["O", 0.335, 0.1848, 0.7415], ["O", 0.9804, 0.3011, 0.8661], ["O", 0.1156, 0.4822, 0.7539], ["O", 0.3216, 0.173, 0.6332], ["O", 0.5426, 0.0011, 0.9575], ["Al", 0.6878, 0.8585, 0.7004], ["O", 0.6765, 0.2085, 0.8869], ["O", 0.8656, 0.1685, 0.9637], ["Al", 0.7464, 0.1612, 0.8098], ["Nd", 0.7329, 0.4326, 0.7805], ["O", 0.1315, 0.213, 0.7663], ["Al", 0.46, 0.3424, 0.721], ["Al", 0.5663, 0.6742, 0.8063], ["O", 0.8263, 0.1063, 0.7852], ["Al", 0.4987, 0.0178, 0.7006], ["O", 0.0546, 0.9673, 0.7252], ["Al", 0.8513, 0.234, 0.8943], ["Al", 0.0174, 0.2753, 0.9422], ["Al", 0.1601, 0.1643, 0.6445], ["Al", 0.9962, 0.1412, 0.7912], ["O", 0.8388, 0.9351, 0.6793], ["O", 0.6147, 0.0966, 0.7288], ["O", 0.471, 0.3143, 0.6867], ["O", 0.6512, 0.4158, 0.9067], ["O", 0.2475, 0.0309, 0.9131], ["Al", 0.1561, 0.939, 0.8019], ["O", 0.9306, 0.4549, 0.6333], ["O", 0.8317, 0.342, 0.8163], ["Nd", 0.4962, 0.198, 0.9291], ["O", 0.2681, 0.502, 0.9156], ["Nd", 0.5904, 0.9181, 0.7628], ["Nd", 0.8775, 0.5399, 0.9267], ["Al", 0.3496, 0.9037, 0.6493], ["Al", 0.1787, 0.0937, 0.9393], ["Al", 0.3108, 0.4929, 0.646], ["O", 0.7053, 0.8736, 0.9578], ["O", 0.0126, 0.7706, 0.911], ["O", 0.196, 0.8457, 0.6298], ["Al", 0.099, 0.2459, 0.8522], ["O", 0.6441, 0.8519, 0.8114], ["O", 0.9288, 0.6209, 0.7659], ["Al", 0.6884, 0.902, 0.8465], ["O", 0.1158, 0.2086, 0.9224], ["O", 0.4378, 0.0643, 0.67], ["O", 0.4639, 0.083, 0.851], ["O", 0.1408, 0.9028, 0.7667], ["O", 0.5861, 0.6844, 0.6935], ["Nd", 0.131, 0.3068, 0.7177], ["Al", 0.2935, 0.2266, 0.7759], ["O", 0.5528, 0.8802, 0.8702], ["O", 0.5022, 0.9473, 0.6294], ["Al", 0.5876, 0.0546, 0.8654]]}, "definitions": "The barrier for holes is the channel's valence edge less the insulator's, and that for electrons is the insulator's conduction edge less the channel's. By our own rule, the glass's valence edge passes over one filled level for every 20 anions, which in oxides usually puts it 0.2 to 0.7 eV under the highest, and with nitrogen can put it further. Its conduction edge passes over up to as many empty levels that are spread over fewer than ten atoms.", "run_times": ["r²SCAN and HSE06 on the channel's crystal in our DFT code (4 atoms): 11 s on 16 vCPUs (Intel Xeon).", "melt, quench and vibrations of the glass with PET-MAD, 6 runs (115 atoms): 941 to 2,839 s each on 4 vCPUs (AMD EPYC, Intel Xeon).", "r²SCAN relaxation of the glass in our DFT code, 6 runs (115 atoms): 229 to 498 s each on 16 vCPUs (AMD EPYC, Intel Xeon).", "levels of the glass in our DFT code, once with HSE06 and twice with dielectric-dependent PBE0, 6 runs (115 atoms): 176 to 435 s each on 16 vCPUs (AMD EPYC, Intel Xeon).", "melt and quench of the insulator on the channel with PET-MAD, 10 runs (302 atoms): 724 to 2,618 s each on 16 vCPUs (AMD EPYC, Intel Xeon).", "r²SCAN relaxation of the stack in our DFT code, 10 runs (392 atoms): 469 to 1,526 s each on 16 vCPUs (AMD EPYC, Intel Xeon)."]}